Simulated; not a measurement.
{"formula": "CaLaPt2", "space_group": "Amm2", "property": "electron–phonon coupling and superconductivity", "method": {"name": "Harmonic phonons and their coupling to the electrons by linear response in r²SCAN, without spin–orbit coupling, and then the isotropic Eliashberg equations, with an assumed μ* of 0.13, the conventional value (arXiv:cond-mat/9604124), which we take at the phonons' root mean square energy", "program": "dft", "known_error": "In our tests on 39 superconductors it gave 0.3 to 5.5 times the measured transition temperature, and typically 1.3 times, on 20 its λ was typically 1.5 times the value inferred from experiment, and a few metals that hardly superconduct, or don't, got transitions of up to 12 K."}, "notes": ["The mesh of phonons stands for a supercell 12 Å wide. The electrons' smearing of 0.4 eV, with which the phonons were calculated, can hide a weak charge-density wave. For the sums over the Fermi surface, the phonons and their coupling were interpolated onto a much denser mesh.", "Spin–orbit coupling is left out, which may matter with Pt.", "A transition temperature of zero means that none was found down to 0.1 K."], "caution": "Some of these results are doubtful; see the notes after them.", "values": {"electron_phonon_coupling_lambda": 0.28, "lambda_by_the_element_that_moves": {"Ca": 0.03, "La": 0.08, "Pt": 0.17}, "three_lowest_branches_share_of_lambda_percent": 32, "most_strongly_coupled_share_of_the_zone_that_gives_half_of_lambda_percent": 42, "superconducting_temperature_K": 0.0, "superconducting_temperature_at_other_mu_star_K": {"0.10": 0, "0.16": 0}, "superconducting_temperature_anisotropic_K": 0.0, "sommerfeld_coefficient_with_phonon_enhancement_mJ_per_K2_per_mol_of_formula_units": 5.9, "states_of_both_spins_at_fermi_level_per_eV_per_atom": 0.49, "plasma_energy_eV": 4.0, "root_mean_square_fermi_speed_1e6_m_per_s": 0.55, "coupling_weighted_logarithmic_mean_phonon_energy_meV": 9.6, "coupling_weighted_root_mean_square_phonon_energy_meV": 12, "lambda_times_mean_square_phonon_energy_meV2": 37, "phonon_energy_below_which_half_of_lambda_lies_meV": 9.7, "highest_phonon_energy_meV": 26}, "structure": {"cell": {"a": 4.428, "b": 3.989, "c": 10.883}, "sites": [["Ca", "2a", 0, 0, 0], ["La", "2b", 0.5, 0, 0.28], ["Pt", "2a", 0, 0, 0.7208], ["Pt", "2b", 0.5, 0, 0.5541]], "relaxed_in": "r²SCAN", "starting_structure": "a calculated one from the Alexandria database"}, "ground_state": {"method": "r²SCAN", "program": "dft", "energy_above_hull_meV_per_atom": 0, "magnetic_order": "none"}, "notes_on_the_results": {"notes": ["With an eighth of the points on the mesh for the Fermi surface, λ comes out within 1%. The full mesh's density of states is within 3% of the converged one. The phonons' own mesh wasn't refined. The phonons were calculated directly at none of the wavevectors that would double the primitive cell, so an instability there could be missed."]}, "run_times": {"this_property": ["r²SCAN single point (4 atoms, 120 k-points): 8 s on 4 vCPUs (Intel Xeon).", "r²SCAN relaxation (4 atoms, 420 k-points, 3 steps): 22 s on 4 vCPUs (Intel Xeon).", "r²SCAN relaxation (4 atoms, 2,160 k-points, 3 steps): 27 s on 16 vCPUs (Intel Xeon).", "r²SCAN DFPT electron–phonon coupling with its ground state, Boltzmann resistivity and Eliashberg equations (4 atoms, 9×9×9 k-mesh, 3×3×3 q-mesh, 22×22×22 fine k- and q-mesh): 17 min on 60 vCPUs (Intel Xeon).", "Together these used 17 vCPU-hours."]}}